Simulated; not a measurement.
{"formula": "Cs2Mg3SiAs4", "space_group": "C222", "property": "spin–orbit splittings at the band edges", "method": {"name": "r²SCAN with spin–orbit coupling", "program": "dft", "known_error": "In our tests on 11 semiconductors with no atom heavier than tellurium, r²SCAN's split-off energies were typically 5% under the measured ones (in Carrier and Wei, arXiv:cond-mat/0403409), while its gaps are usually too narrow, and its spin splittings have had only one test against measurement (Sakano et al., arXiv:1205.3005)."}, "notes": ["The bands, and so the gap, were made self-consistent with spin–orbit coupling, with no atom moved.", "Coordinates of k are in the reciprocal axes of the conventional cell.", "The remaining notes are on the crystal's structure and ground state.", "The gap in r²SCAN+rVV10 is typically 20 to 30% too narrow, by our tests."], "structure": {"cell": {"a": 6.118, "b": 14.955, "c": 6.108}, "sites": [["Cs", "4k", 0.25, 0.25, 0.2446], ["Mg", "2a", 0, 0, 0], ["Mg", "2b", 0, 0.5, 0], ["Mg", "2c", 0.5, 0, 0.5], ["Si", "2d", 0, 0, 0.5], ["As", "8l", 0.2269, 0.0967, 0.7265]], "relaxed_in": "r²SCAN+rVV10", "starting_structure": "a calculated one, made by putting other elements into a structure from the Materials Project or the Crystallography Open Database and relaxing it with the learned potential PET-OMat"}, "values": {"r²SCAN_gap_without_the_coupling_eV": 1.52, "r²SCAN_gap_with_the_coupling_eV": 1.52, "valence_top_at": "zone-boundary point k = (0, 0, 0.5)", "conduction_bottom_at": "Γ", "valence_spin_splitting_meV": 0, "valence_spin_splitting_coefficient_α_eV_Å": 0.08, "conduction_spin_splitting_meV": 0, "conduction_spin_splitting_coefficient_α_eV_Å": 0.09}, "ground_state": {"method": "r²SCAN+rVV10", "program": "dft", "energy_above_hull_meV_per_atom": 0, "magnetic_order": "none"}, "notes_on_the_results": {"notes": ["Without the coupling, neither edge is a threefold level that lies clear of the other bands, so no split-off energy is given.", "Spins at the valence edge: the band's two branches lie within 1 meV of each other. Near the zone-boundary point k = (0, 0, 0.5) they part by 2αk, with a linear coefficient α of 0.08 eV Å along [0 0 1] and next to nothing across it. The spins keep mostly to one axis, along [0 0 1]. Their component along it makes up 92% of their squared length, with each direction of k weighted by its splitting squared. Rashba's pattern makes up 0% of the spins' squared length, with the same weights.", "Spins at the conduction edge: the band's two branches lie within 1 meV of each other. Near Γ they part by 2αk, with a linear coefficient α of 0.09 eV Å across [0 1 0] and next to nothing along it. The spins turn the opposite way to k as k goes round the point, in Dresselhaus's pattern. Their component along any one axis makes up at most 53% of their squared length, with each direction of k weighted by its splitting squared. Rashba's pattern makes up 0% of the spins' squared length, with the same weights."]}, "run_times": {"this_property": ["r²SCAN single point, 2 runs (10 atoms): 10 s (36 k-points) and 22 s (144 k-points) on 4 vCPUs (Intel Xeon).", "r²SCAN single point with band energies, 2 runs (10 atoms, 36 k-points): 30 s (bands at 64 k-points) and 33 s (bands at 37 k-points) on 4 vCPUs (Intel Xeon).", "r²SCAN+SOC single point with band energies (10 atoms, 36 k-points, with a search for the band edges over many further k-points): 33 s on 16 vCPUs (AMD EPYC).", "Together these used 15 vCPU-minutes."]}}